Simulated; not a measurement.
{"formula": "C11H10Cl2N2O4", "space_group": "P-1", "property": "band gap", "method": {"name": "HSE06, without phonons or spin–orbit coupling, but for the values that name the coupling", "program": "dft", "known_error": ""}, "notes": ["HSE06's band edges were sought on its k-mesh, at points where the ground state's bands lie at or near their edges, and where its own levels pointed to a narrower gap. So a place that symmetry doesn't fix is usually taken from those bands, and is only rough.", "Coordinates of k are in the reciprocal axes of the conventional cell."], "values": {"band_gap_eV": 3.24, "gap_type": "indirect, but nearly direct", "valence_top_at": "near k = (−0.23, 0.31, 0.11)", "conduction_bottom_at": "zone-boundary point k = (−0.5, 0.5, 0.5)", "least_direct_gap_eV": 3.25, "least_direct_gap_at": "zone-boundary point k = (−0.5, 0.5, 0.5)", "band_gap_with_spin_orbit_eV": 3.23}, "structure": {"cell": {"a": 7.003, "b": 8.488, "c": 11.25, "alpha": 98.74, "beta": 104.86, "gamma": 104.88}, "sites": [["C", "2i", 0.0146, 0.1695, 0.4074], ["C", "2i", 0.0192, 0.304, 0.3349], ["C", "2i", 0.1393, 0.3231, 0.9317], ["C", "2i", 0.1584, 0.6156, 0.354], ["C", "2i", 0.1791, 0.4698, 0.411], ["C", "2i", 0.1807, 0.1855, 0.9749], ["C", "2i", 0.239, 0.4857, 0.0063], ["C", "2i", 0.2977, 0.7828, 0.4244], ["C", "2i", 0.3246, 0.2137, 0.0922], ["C", "2i", 0.3806, 0.5066, 0.1233], ["C", "2i", 0.4268, 0.3735, 0.1696], ["H", "2i", 0.0447, 0.261, 0.2452], ["H", "2i", 0.103, 0.0632, 0.6043], ["H", "2i", 0.0844, 0.8294, 0.2354], ["H", "2i", 0.1087, 0.0603, 0.915], ["H", "2i", 0.1381, 0.6853, 0.6922], ["H", "2i", 0.1691, 0.4942, 0.5072], ["H", "2i", 0.2084, 0.5919, 0.9723], ["H", "2i", 0.3358, 0.4602, 0.4229], ["H", "2i", 0.4605, 0.6061, 0.739], ["H", "2i", 0.4671, 0.098, 0.4344], ["O", "2i", 0.1044, 0.9803, 0.6603], ["O", "2i", 0.1098, 0.1983, 0.5205], ["O", "2i", 0.2902, 0.9127, 0.3878], ["O", "2i", 0.4338, 0.7853, 0.531], ["N", "2i", -0.0001, 0.709, 0.1877], ["N", "2i", 0.0232, 0.586, 0.243], ["Cl", "2i", 0.3848, 0.044, 0.1424], ["Cl", "2i", 0.4885, 0.2926, 0.7851]], "relaxed_in": "r²SCAN+rVV10", "starting_structure": "a measured one from the Crystallography Open Database"}, "ground_state": {"method": "r²SCAN+rVV10", "program": "dft", "energy_above_hull_meV_per_atom": 280, "band_gap_eV": 2.52, "magnetic_order": "none"}, "notes_on_the_results": {"notes": ["The gap with spin–orbit coupling is HSE06's, less the 0.01 eV that the coupling takes from the gap in r²SCAN on this structure.", "The remaining notes are on the crystal's structure and ground state.", "Its volume ends 8% smaller than in the measured structure from which it began. The calculation leaves out thermal and zero-point expansion."]}, "run_times": {"this_property": ["HSE06 single point with band energies (58 atoms, 18 k-points, bands at 8 k-points): 47 s on 32 vCPUs (Intel Xeon).", "r²SCAN single point, 2 runs (58 atoms): 15 s (18 k-points) and 23 s (72 k-points) on 16 vCPUs.", "r²SCAN single point with band energies, 3 runs (58 atoms, 18 k-points): from 12 s (bands at 62 k-points) to 22 s (bands at 60 k-points) on 16 vCPUs (AMD EPYC), summing to 55 s.", "r²SCAN+SOC single point with band energies (58 atoms, 18 k-points, with a search for the band edges over many further k-points): 37 s on 16 vCPUs (AMD EPYC).", "Together these used 60 vCPU-minutes.", "Of these, the runs added for a study of the band edges with spin–orbit coupling (methods run: r²SCAN, r²SCAN+SOC) used 35 vCPU-minutes.", "A calculation may also rest on runs that weren't added for it."]}}